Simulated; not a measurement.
{"formula": "BaAu5", "space_group": "R32", "property": "orbital make-up of the electronic states", "method": {"name": "r²SCAN, with Löwdin's projections of the states", "program": "our DFT code", "known_error": "In our tests on 61 crystals, our DFT code and VASP agreed within 0.05 eV on a centre and 1 point on a share nine times in ten, but another choice of orbitals often changes a share by 10 to 60% of itself, and typically moves a centre by 0.1 eV, or by 0.3 for an early metal's d and 0.7 for a metal's p."}, "notes": ["Our DFT code projects the states on free atoms' orbitals, made orthogonal by Löwdin's method, and our own script averages over energy, so counts and shares are approximate.", "A shell's centre is the mean energy of the middle 80% of its filled states, over all its element's atoms, and its marks are the means around their 10% and 90% points. Its count includes its share of the bonds, so a formally empty shell has one too.", "Energies are from the Fermi level, and states are counted down to −12 eV, or −17 for Ba 5p. A shell may have gaps between its marks, so its centre is a mean and needn't be a level. Weight in a distant band can pull a mark far out, and the centre too.", "Densities of states are of both spins, and are converged to about 5%, except beside narrow peaks and in dips. Those at the Fermi level are averaged over about 0.1 eV, so beside a steep edge they take in its tail.", "The empty d shell of Ba is projected on for the shares, and not for the counts.", "The d shell of Ba is wide enough to take in part of the neighbours' states, so its weight at the Fermi level can be too high.", "These states are calculated without spin–orbit coupling, which would split Au 5d and Ba 5p."], "caution": "Some of these results are doubtful; see the notes after them.", "structure": {"cell": {"a": 6.367, "c": 11.941}, "sites": [["Ba", "3a", 0, 0, 0], ["Au", "6c", 0, 0, 0.293], ["Au", "9e", 0.252, 0, 0.5]], "relaxed_in": "r²SCAN", "starting_structure": "a guess, made by putting other elements into a known structure and scaling its cell"}, "values": {"filled_shells": {"Ba 5p": {"electrons_per_atom": 6.0, "centre_eV": -13.13, "lower_mark_eV": -13.2, "upper_mark_eV": -12.0}, "Au 5d": {"electrons_per_atom": 9.8, "centre_eV": -3.86, "lower_mark_eV": -5.4, "upper_mark_eV": -2.3}}, "states_at_the_fermi_level_per_eV_per_atom": 0.27, "mean_states_per_eV_per_atom_in_ranges_from_the_fermi_level": {"−1.5 to 0 eV": 0.34, "−0.3 to 0 eV": 0.31, "0 to 0.3 eV": 0.23, "0 to 1.5 eV": 0.3}, "shares_at_the_fermi_level_percent": {"Ba 5d": 26, "Au 5d": 21, "the rest": 53}, "states_at_the_fermi_level_per_eV_per_atom_of_its_element": {"Ba 5d": 0.42, "Au 5d": 0.07}}, "ground_state": {"method": "r²SCAN", "program": "our DFT code", "energy_above_hull_meV_per_atom": 200, "magnetic_order": "none"}, "notes_on_the_results": {"notes": ["Within 1.5 eV of the Fermi level the density of states, per eV and atom and averaged over about 0.1 eV, is highest (0.44) at −0.70 eV. Within 1.5 eV of the Fermi level it is lowest (0.22) at +0.25 eV.", "The rest of the states lies in shells that aren't named, such as most elements' outer s, or in no orbital, as between the atoms. At the Fermi level it is so large that the named shells are a poor description. Most metals' empty p shells aren't projected on, so their neighbours' counts and shares take in part of that weight.", "The remaining notes are on the crystal's structure and ground state.", "The crystal's relaxation moved far from the starting structure.", "The crystal lies 200 meV per atom above another structure of this formula, a measured one (COD 1510547) in space group P6/mmm."]}, "run_times": {"this_property": ["Our DFT code, r²SCAN single point with density of states, 2 runs (6 atoms, 7×7×7 k-mesh, 13×13×13 k-mesh for the density of states): 2.0 min each on 4 vCPUs (Intel Xeon).", "Of these, the runs added for the analysis of the shells (methods run: r²SCAN) used 8.1 vCPU-minutes.", "Of these, the runs added for the analysis of the Fermi level (methods run: r²SCAN) used 8.1 vCPU-minutes.", "A calculation may also rest on runs that weren't added for it."]}}